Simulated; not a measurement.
{"fragment": "CH2OH", "formula": "CH3O", "covered_by": "acac*, 3 in the cell, or 1.9 a nm²", "abbreviations": {"acac": "acetylacetonate, C5H7O2"}, "face": "Rh(111)", "about": "Part of a network of reactions for the thermal atomic layer deposition of Rh on itself. The slab was cut from the crystal at rev-vdW-DF2's lattice (a = 3.811 Å), and is 6.6 Å thick, with its lowest 50% of atoms held. In rev-vdW-DF2's tests of this slab with Cl, CO and an adatom, a finer k-mesh than the energies' moved an energy of adsorption by up to 0.01 eV (0.6%), a wider cell (where the site was the same) by 0.04 eV (2.1%), and more held layers by 0.06 eV (3.0%), where the percentages are of those energies' mean size. The clean slab has no moment in rev-vdW-DF2, but r²SCAN+rVV10 has a magnetic state that is 3 meV an atom lower, which isn't used.", "method": "Plane-wave PAW DFT in our DFT code. rev-vdW-DF2 made the structures and vibrations, from starts that learned potentials proposed, and r²SCAN+rVV10, optB88-vdW and RPBE are single points on those structures. optB88-vdW is close kin to rev-vdW-DF2, so their agreement shows little. RPBE has no dispersion, so it binds large fragments too weakly, to the slab and to each other. A star marks what is adsorbed. Energies are electronic, with no zero-point energy unless they say so. PET-MAD ran with D3 dispersion. The slab is Rh100, with its lowest 50 atoms held, in a cell of 1.57 nm² by 25 Å, with a dipole correction. Its k-mesh is 2×2 shifted for structures and 3×3 for energies, which are extrapolated from a Gaussian smearing of 0.2 eV. Each energy had a search for lower electronic states. rev-vdW-DF2's also tested for a magnet, and the other methods have spin only where it found one. In a bond or a structure the slab's atoms are marked (s) and the layer's (l), and z is from the slab's highest atom under the layer alone. Atoms count as bonded within 1.22 times the sum of their covalent radii plus 0.1 Å, and hollows of different stacking aren't told apart. Wavenumbers are with the slab held still, so by the reduced mass the stretch of a bond to one of its atoms is too low, by up to about half where that atom is much the lighter. The layer is held still too, so the stretch of a heavy atom's bond to one of its light atoms can be several times too low. The layer's copies are spectators, and whatever the equation names is added to them. Every structure has that same count, which stay whole on the slab but are arranged anew, and its energy is taken against the layer alone, as its own search arranged it, which needn't be the lowest way. What is added can squeeze the spectators into the rest of a small cell, which can cost more than on a wide face at this coverage. Only a metal atom that is added, bare or in a complex, may bond to spectators, and not if one of its ligands is their like. Any other bond to one counts as another species, and so as another step. Whether such a layer would form, or last at a process's temperature, isn't tested here.", "the_layer_alone_in_rev-vdW-DF2": {"copies_by_their_bonds": {"C to 1 Rh (×3); O to 1 Rh; O to 2 Rh": 3}}, "known_errors": ["Against 9 binding energies of H, O and small molecules on Ru, Rh and Ir, derived from measurements, the mean absolute error was 0.33 eV (29% of the mean size) in rev-vdW-DF2, 0.49 (43%) in r²SCAN+rVV10, 0.33 (29%) in optB88-vdW and 0.29 (25%) in RPBE. In rev-vdW-DF2, all of them were too strong. RPBE's error is mostly that of NH₃ and two alkanes, which it binds too weakly or not at all. In rev-vdW-DF2, 7 differences between them of over 0.2 eV (0.61 on average) were 25% off, and 100% had the right sign. So rev-vdW-DF2 missed our pass mark (0.2 eV and 25%, with differences under 50% off and 85% right in sign). Trends between faces are barely tested. No measured case had a halogen, a precursor or a large ligand, or was on Mo or a compound.", "That check is of clean faces. Among spectators only two values were checked, water's binding among O on Ru and CO's barrier to burning among O on Rh (with 0.44 of a layer, against the measured 0.5), and the mean absolute error was 0.18 eV (20% of the mean size) in rev-vdW-DF2, 0.33 (37%) in r²SCAN+rVV10, 0.18 (21%) in optB88-vdW and 0.27 (30%) in RPBE. These are too few for a pass.", "A lower arrangement may exist. A fragment that is no step's reactant has seldom had such a start.", "Of 161 random states and tops on covered faces, a search twice as long from another seed found one lower by over 0.1 eV for 29 (18%), by 1.12 eV at most, and only a higher one for 25. It found one for 1 of the 2 that had none.", "In 14 random cases with no spin in the narrower cells, VASP's r²SCAN+rVV10 gave the saddles' heights over their two ends within 0.008 eV of this program's on average (1.0% of their mean size), and 0.04 eV at worst."], "search": "The learned potential PET-MAD relaxed 73 starts, and then 32 changes to the lowest. Some were set aside, as a spectator broke up (12 starts); it bonded to a spectator (9 starts). Another learned potential relaxed the lowest again. DFT relaxed 4 of the proposed structures.", "reaction": "CH4(g) + H2O(g) → CH2OH* + 1.5 H2(g)", "its_energy_eV": {"covered": {"rev-vdW-DF2": 0.81, "r²SCAN+rVV10": 0.78, "optB88-vdW": 0.8, "RPBE": 1.92, "range": "1.14 eV, 106% of their mean size (0.03 eV without RPBE)", "signs": "agree"}, "clean": {"rev-vdW-DF2": 0.9, "r²SCAN+rVV10": 0.87, "optB88-vdW": 0.87, "RPBE": 1.75}}, "rise_from_the_clean_face_eV": {"rev-vdW-DF2": -0.09, "r²SCAN+rVV10": -0.09, "optB88-vdW": -0.07, "RPBE": 0.17, "range": "0.26 eV, 248% of their mean size (0.02 eV without RPBE)", "signs": "differ, but only by RPBE's"}, "in_rev-vdW-DF2": {"bonded": "C to 1 Rh; O to 1 Rh", "bonded_on_the_clean_face": "C to 1 Rh; O to 1 Rh", "bonds_to_the_slab_Å": {"C1–Rh(s)": [2.07], "O4–Rh(s)": [2.23]}, "own_bonds_Å": {"C1–H2": 1.1, "C1–H3": 1.1, "C1–O4": 1.45, "O4–H5": 1.0}, "bader_charge_e": 0.0, "bader_charges_e": {"C1": 0.3, "H2": 0.08, "H3": 0.04, "O4": -1.03, "H5": 0.61}, "work_function_eV": {"the_layer_alone": 4.37, "with_it": 4.31}, "wavenumbers_cm-1": "162 191 251 297 499 673 855 904 1106 1126 1364 1387 2950 3049 3132", "to_the_nearest_spectators_Å": ["H5–O(l) 1.75", "H2–O(l) 2.35", "C1–O(l) 3.23"], "structure_Å": "C1 0.00 0.00 1.90; H2 -0.75 -0.69 2.30; H3 0.97 -0.07 2.41; O4 -0.52 1.34 2.02; H5 0.28 1.93 2.15; Rh(s) 0.30 -0.47 -0.09; Rh(s) -1.05 1.81 -0.10; O(l) 1.96 2.32 1.87; O(l) -3.00 -1.12 1.78; O(l) 0.45 -3.18 1.56"}, "notes": ["Some of the clean face's values are from a cell of another width."], "run_times": ["a search for a fragment's layers with the learned potential PET-MAD (226 atoms): 5,466 s on 16 vCPUs (AMD EPYC).", "anneals by molecular dynamics, and relaxations with a learned potential, and not DFT (142 atoms): 129 s on one shared H100.", "relaxations with a learned potential, and not DFT, 2 runs (142 to 147 atoms): 2 to 3 s each on one shared H100.", "rev-vdW-DF2 relaxation of a slab in our DFT code, 8 runs (142 to 147 atoms): 173 to 832 s each on 16 vCPUs (AMD EPYC, Intel Xeon).", "a run of our DFT code that needed more memory (142 atoms): 953 s on 16 vCPUs (AMD EPYC).", "rev-vdW-DF2 single point on a slab in our DFT code, with a search for lower electronic states (142 atoms): 484 s on 32 vCPUs (AMD EPYC).", "a search for a fragment's poses with the learned potential PET-MAD (105 atoms): 255 s on 16 vCPUs (Intel Xeon).", "a search for a fragment's poses among spectators with the learned potential PET-MAD (147 atoms): 688 s on 16 vCPUs (Intel Xeon).", "rev-vdW-DF2 single point on a slab in our DFT code, with a search for lower electronic states, 4 runs (142 to 147 atoms): 87 to 2,225 s each on 16 vCPUs (AMD EPYC, Intel Xeon).", "r²SCAN+rVV10 single point on a slab in our DFT code, with a search for lower electronic states, 2 runs (142 to 147 atoms): 516 to 627 s each on 16 vCPUs (AMD EPYC, Intel Xeon).", "optB88-vdW single point on a slab in our DFT code, with a search for lower electronic states, 2 runs (142 to 147 atoms): 153 to 163 s each on 16 vCPUs (AMD EPYC).", "RPBE single point on a slab in our DFT code, with a search for lower electronic states, 2 runs (142 to 147 atoms): 124 to 143 s each on 16 vCPUs (AMD EPYC).", "rev-vdW-DF2 force constants of an adsorbate by finite differences in our DFT code (147 atoms): 2,105 s on 16 vCPUs (Intel Xeon)."]}